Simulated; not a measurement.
{"formula": "Ag3RuBr8", "space_group": "C222", "property": "magnetic ground state among collinear orders", "method": {"name": "r²SCAN+rVV10", "program": "dft", "known_error": "On oxides and halides that come out as metals without a U in our tests, it told rightly whether a magnet has a net moment or is an antiferromagnet in 25 of 44, and gave moments to 32 of 38 that have no magnetic order. Its competing phases and elements may have used any of our builds. Put on one zero, their energies agreed within 0.13 meV per atom in nine of ten, but about one magnetic run in fifty ended in another state."}, "notes": ["The moments are spins alone, and a site's is that within a sphere whose radius is about 0.4 of its atom's shortest bond. That holds only a third to three quarters of a 4d or 5d ion's spin.", "A label such as Ag1 counts that element's sites, in the structure's order.", "Without a U, r²SCAN+rVV10 can turn an insulating oxide or halide with moments into a metal.", "r²SCAN+rVV10 can give a metal moments that are too large, or that the real one lacks, and can choose the wrong order."], "caution": "Some of these results are doubtful; see the notes after them.", "values": {"magnetic_order": "antiferromagnetic", "kind_of_order_is_decided_in_this_method": true, "net_moment_μB_per_formula_unit": 0.0, "site_moments_μB": {"Ag1": [0.13, -0.13], "Ag2": [0.05, -0.05, 0.0], "Ru": [1.11, -1.11], "Br1": [0.08, -0.08], "Br3": [0.07, -0.07]}, "list_of_orders": [{"order": "the ground state's order (spins opposed in half of the Ru–Ru pairs at 6.60 Å and none at 8.03 Å)", "energy_meV_per_magnetic_atom": -10.7}, {"order": "spins opposed in none of the Ru–Ru pairs at 6.60 Å and all at 8.03 Å", "energy_meV_per_magnetic_atom": -6.4}, {"order": "parallel spins", "energy_meV_per_magnetic_atom": 0}, {"order": "spins opposed in half of the Ru–Ru pairs at 6.60 Å and all at 8.03 Å", "energy_meV_per_magnetic_atom": 5.2}, {"order": "spins opposed in all of the Ru–Ru pairs at 6.60 Å and half at 8.03 Å", "energy_meV_per_magnetic_atom": 9.3}]}, "structure": {"cell": {"a": 7.457, "b": 10.895, "c": 8.025}, "sites": [["Ag", "2a", 0, 0, 0], ["Ag", "4k", 0.25, 0.25, 0.7582], ["Ru", "2d", 0, 0, 0.5], ["Br", "4g", 0, 0.2432, 0], ["Br", "4h", 0, 0.2304, 0.5], ["Br", "8l", 0.2381, -0.0037, 0.7158]], "relaxed_in": "r²SCAN+rVV10", "starting_structure": "a calculated one from the Alexandria database"}, "ground_state": {"method": "r²SCAN+rVV10", "program": "dft", "energy_above_hull_meV_per_atom": 12}, "notes_on_the_results": {"notes": ["By their coarse meshes of k-points, the list's energies can be several meV off.", "Spins are opposed in half of the Ru–Ru pairs at 6.60 Å and in all at 7.46 Å. The spins form alternating (110) layers, 6.2 Å apart. With its spins parallel, the net moment is 2.37 μB per formula unit, which counts the spin outside the spheres too.", "This is the lowest state found from 14 collinear starts. The list's distances and energies, per Ru, are from rougher runs with fewer k-points, on the structure relaxed from parallel spins. With the full k-points, and relaxed only where that promised a gain, this state lies 5.9 meV per Ru below parallel spins. Relaxing this order promised next to no gain, so its structure is the one to which the parallel start relaxed. The list leaves out further states, from +14.4 up.", "The ground state leaves out spin–orbit coupling, which is strong on Ru, and can change or remove the moments, and with them the order and any gap."]}}